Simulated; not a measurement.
{"formula": "RbAgMnSe2", "space_group": "Cmme", "property": "electric field gradients and quadrupole couplings", "method": {"name": "r²SCAN+rVV10", "program": "dft", "known_error": "In our tests on 74 crystals, none a known magnet or with a U, 83 quadrupole couplings lay typically 10% from the measured ones, but small ones can be far off, and in four salts with nearly degenerate d orbitals Fe's Mössbauer splittings were mostly 1.6 to 3 times too large."}, "notes": ["The gradients are for atoms at rest. Vzz is the tensor's principal value of largest size. A coupling is the size of eQVzz/h, for the isotope's tabulated quadrupole moment Q (Stone, IAEA, INDC(NDS)-0833, 2021).", "The gradients are those of the magnetic state, whose order, uneven filling of the orbitals or slight distortion can give a site a gradient or an asymmetry that the structure's symmetry forbids. Where it makes a site's atoms differ, the largest is given. An NQR line leaves out the hyperfine field of that order, which would split it.", "The remaining notes are on the crystal's structure and ground state.", "Without a U, the gap in r²SCAN+rVV10 of a compound with moments on an open d shell can be several times too narrow.", "r²SCAN+rVV10 can choose the wrong magnetic order, or give one to a crystal that really has none."], "caution": "Some of these results are doubtful; see the notes after them.", "values": {"sites": {"Rb": {"Vzz_1e21_V_per_m2": 1.19, "asymmetry": 0.01, "isotope": "87Rb", "quadrupole_coupling_size_MHz": 3.84, "highest_NQR_line_MHz": 1.92}, "Ag": {"Vzz_1e21_V_per_m2": -19.2, "asymmetry": 0.38}, "Mn": {"Vzz_1e21_V_per_m2": 3.01, "asymmetry": 0.13, "Vzz_axis": "along c", "isotope": "55Mn", "quadrupole_coupling_size_MHz": 24.0, "highest_NQR_line_MHz": 7.17}, "Se": {"Vzz_1e21_V_per_m2": 6.46, "asymmetry": 0.92}}}, "structure": {"cell": {"a": 5.983, "b": 14.194, "c": 6.275}, "sites": [["Rb", "4g", 0, 0.25, 0.2306], ["Ag", "4c", 0, 0, 0], ["Mn", "4b", 0.25, 0, 0.5], ["Se", "8m", 0, 0.1139, 0.7016]], "relaxed_in": "r²SCAN+rVV10", "starting_structure": "a calculated one from the Alexandria database"}, "ground_state": {"method": "r²SCAN+rVV10", "program": "dft", "energy_above_hull_meV_per_atom": 10, "magnetic_order": "antiferromagnetic"}, "notes_on_the_results": {"notes": ["By Löwdin's projections, Mn's d orbitals hold 5.46 electrons, and dxy + dx²−y² − (dxz + dyz)/2 − dz² is +0.04, with z along the axis of Vzz. These counts move charge from anions to cations, so they compare only between sites with like neighbours, and to about 0.03 electron. A positive imbalance makes Vzz more positive, but uneven p orbitals, which aren't counted, often outweigh it.", "Where the asymmetry is near 1, Vzz's sign and axis say little."]}, "run_times": {"this_property": ["r²SCAN+rVV10 single point with electric field gradients (20 atoms, 80 k-points, spin-polarised): 51 s on 16 vCPUs (Intel Xeon).", "r²SCAN+rVV10 single point (20 atoms, 80 k-points, spin-polarised): 45 s on 16 vCPUs (Intel Xeon).", "Together these used 26 vCPU-minutes."]}}